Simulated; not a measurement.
{"fragment": "Al(C2H5)3", "formula": "AlC6H15", "covered_by": "Al*, 24 in the cell, or 17.1 a nm²", "face": "Al₃Ti(110)", "about": "Part of a network of reactions for the thermal atomic layer deposition of Al3Ti on itself. The slab was cut from the crystal at rev-vdW-DF2's lattice (a = 3.833, c = 8.610 Å), and is 8.1 Å thick, with its lowest 57% of atoms held and Al outermost. In rev-vdW-DF2 it had the lowest surface energy of 23 endings of 9 low-index faces that aren't polar, each in its smallest cell, at chemical potentials midway between those of the film's equilibria with its two neighbouring solids. In rev-vdW-DF2's tests of this slab with Cl, CO and an adatom, a finer k-mesh than the energies' moved an energy of adsorption by up to 0.03 eV (1.9%), a wider cell (where the site was the same) by 0.007 eV (0.5%), and more held layers by 0.07 eV (4.5%), where the percentages are of those energies' mean size.", "method": "Plane-wave PAW DFT in our DFT code. rev-vdW-DF2 made the structures and vibrations, from starts that learned potentials proposed, and r²SCAN+rVV10, optB88-vdW and RPBE are single points on those structures. optB88-vdW is close kin to rev-vdW-DF2, so their agreement shows little. RPBE has no dispersion, so it binds large fragments too weakly, to the slab and to each other. A star marks what is adsorbed. Energies are electronic, with no zero-point energy unless they say so. PET-MAD ran with D3 dispersion. The slab is Al66Ti18, with its lowest 48 atoms held, in a cell of 1.40 nm² by 30 Å, with a dipole correction. Its k-mesh is 2×2 shifted for structures and 3×3 shifted for energies, which are extrapolated from a Gaussian smearing of 0.2 eV. Each energy had a search for lower electronic states. rev-vdW-DF2's also tested for a magnet, and the other methods have spin only where it found one. In a bond or a structure the slab's atoms are marked (s) and the layer's (l), and z is from the slab's highest atom under the layer alone. Atoms count as bonded within 1.22 times the sum of their covalent radii plus 0.1 Å, and hollows of different stacking aren't told apart. Wavenumbers are with the slab held still, so by the reduced mass the stretch of a bond to one of its atoms is too low, by up to about half where that atom is much the lighter. The layer is held still too, so the stretch of a heavy atom's bond to one of its light atoms can be several times too low. The layer serves as the surface. Its atoms stay near their places in the lowest arrangement found in which all touch the slab, and none of the slab's moves by over about 1.8 Å. Each energy is taken against that layer alone. Whatever the equation names is added to the whole layer. Whether such a layer would form, or last at a process's temperature, isn't tested here.", "the_layer_alone_in_rev-vdW-DF2": {"copies_by_their_bonds": {"Al to 1 Al": 12, "Al to 5 Al": 6, "Al to 4 Al and 1 Ti": 6}, "contacts_of_bonding_length_between_copies": {"Al–Al": 72}}, "known_errors": ["Against 9 binding energies of H, O and small molecules on Ru, Rh and Ir, derived from measurements, the mean absolute error was 0.33 eV (29% of the mean size) in rev-vdW-DF2, 0.49 (43%) in r²SCAN+rVV10, 0.33 (29%) in optB88-vdW and 0.29 (25%) in RPBE. In rev-vdW-DF2, all of them were too strong. RPBE's error is mostly that of NH₃ and two alkanes, which it binds too weakly or not at all. In rev-vdW-DF2, 7 differences between them of over 0.2 eV (0.61 on average) were 25% off, and 100% had the right sign. So rev-vdW-DF2 missed our pass mark (0.2 eV and 25%, with differences under 50% off and 85% right in sign). Trends between faces are barely tested. No measured case had a halogen, a precursor or a large ligand, or was on Mo or a compound.", "In all 26 whole reactions that were checked against tabulated enthalpies (of metal halides, carbonyls and RuO₄), all four methods put the way from the gaseous precursor to the film too far uphill, by a mean 1.6 to 1.9 eV a molecule (47% to 57% of the mean size). Their spread doesn't show this error, and how it's shared among the steps is unknown.", "That check is of clean faces. Among spectators only two values were checked, water's binding among O on Ru and CO's barrier to burning among O on Rh (with 0.44 of a layer, against the measured 0.5), and the mean absolute error was 0.18 eV (20% of the mean size) in rev-vdW-DF2, 0.33 (37%) in r²SCAN+rVV10, 0.18 (21%) in optB88-vdW and 0.27 (30%) in RPBE. These are too few for a pass.", "A lower arrangement may exist. A fragment that is no step's reactant has seldom had such a start.", "Of 161 random states and tops on covered faces, a search twice as long from another seed found one lower by over 0.1 eV for 29 (18%), by 1.12 eV at most, and only a higher one for 25. It found one for 1 of the 2 that had none.", "In 14 random cases with no spin in the narrower cells, VASP's r²SCAN+rVV10 gave the saddles' heights over their two ends within 0.008 eV of this program's on average (1.0% of their mean size), and 0.04 eV at worst."], "search": "The learned potential PET-MAD relaxed 112 starts, and then 96 changes to the lowest. The starts brought the free molecule down onto the layer, and as that could bond its centre to the surface, 72 more were docked. Another learned potential relaxed the lowest again, with more starts. DFT relaxed 5 of the proposed structures.", "reaction": "Al(C2H5)3(g) → Al(C2H5)3*", "its_energy_eV": {"covered": {"rev-vdW-DF2": -0.95, "r²SCAN+rVV10": -0.94, "optB88-vdW": -1.06, "RPBE": 0.2, "range": "1.26 eV, 160% of their mean size (0.12 eV without RPBE)", "signs": "differ, but only by RPBE's"}}, "in_rev-vdW-DF2": {"bonded": "Al to 2 Al", "bonds_to_the_slab_Å": {"Al1–Al(l)": [2.86, 3.0]}, "own_bonds_Å": {"Al1–C2": 2.02, "C2–C5": 1.53, "Al1–C9": 2.01, "C9–C12": 1.53, "Al1–C16": 2.0, "C16–C19": 1.53}, "bader_charge_e": -0.2, "bader_charges_e": {"Al1": 2.08, "C2": -0.65, "C5": 0.02, "C9": -0.64, "C12": 0.03, "C16": -0.64, "C19": 0.03}, "work_function_eV": {"the_layer_alone": 4.32, "with_it": 4.37}, "wavenumbers_cm-1": "41 45 46 76 79 86 87 90 104 117 133 150 190 204 212 248 251 314 455 516 527 555 594 613 873 880 897 918 932 936 986 998 1000 1145 1152 1158 1198 1203 1211 1351 1356 1358 1380 1383 1387 1428 1431 1433 1443 1446 1447 2843 2863 2863 2893 2893 2893 2896 2902 2934 2937 2941 2942 2976 2980 2984", "structure_Å": "Al1 0.00 0.00 5.41; C2 1.95 0.12 5.93; H3 2.61 -0.67 5.53; H4 1.79 -0.17 6.99; C5 2.64 1.49 5.89; H6 2.01 2.27 6.33; H7 2.86 1.80 4.85; H8 3.61 1.49 6.43; C9 -0.74 -1.83 5.77; H10 -0.13 -2.21 6.62; H11 -0.48 -2.51 4.93; C12 -2.23 -1.98 6.11; H13 -2.50 -1.39 7.00; H14 -2.87 -1.62 5.29; H15 -2.52 -3.02 6.31; C16 -0.94 1.69 5.96; H17 -0.49 2.52 5.39; H18 -0.59 1.83 7.00; C19 -2.47 1.79 5.92; H20 -2.95 1.00 6.51; H21 -2.86 1.70 4.89; H22 -2.83 2.76 6.31; Al(l) -1.16 -0.08 2.79; Al(l) 1.57 -0.08 2.86"}, "notes": ["On the clean face it relaxed to Al(C2H5)* + 2 C2H5*."], "run_times": ["a search for a fragment's layers with the learned potential PET-MAD (114 atoms): 1,811 s on 16 vCPUs (AMD EPYC).", "anneals by molecular dynamics, and relaxations with a learned potential, and not DFT (108 atoms): 63 s on one shared H100.", "relaxations with a learned potential, and not DFT, 2 runs (108 to 130 atoms): 2 to 18 s each on one shared H100.", "rev-vdW-DF2 relaxation of a slab in our DFT code, 8 runs (108 to 130 atoms): 74 to 931 s each on 16 vCPUs (AMD EPYC, Intel Xeon).", "rev-vdW-DF2 single point on a slab in our DFT code, with a search for lower electronic states, 4 runs (108 to 130 atoms): 25 to 406 s each on 16 vCPUs (AMD EPYC, Intel Xeon).", "a search for a fragment's poses with the learned potential PET-MAD (130 atoms): 1,487 s on 16 vCPUs (AMD EPYC).", "r²SCAN+rVV10 single point on a slab in our DFT code, with a search for lower electronic states, 2 runs (108 to 130 atoms): 122 to 151 s each on 16 vCPUs (AMD EPYC).", "optB88-vdW single point on a slab in our DFT code, with a search for lower electronic states, 2 runs (108 to 130 atoms): 61 to 81 s each on 16 vCPUs (AMD EPYC, Intel Xeon).", "RPBE single point on a slab in our DFT code, with a search for lower electronic states, 2 runs (108 to 130 atoms): 51 to 117 s each on 16 vCPUs (Intel Xeon).", "rev-vdW-DF2 force constants of an adsorbate by finite differences in our DFT code, 4 runs (130 atoms): 521 to 1,203 s each on 16 vCPUs (AMD EPYC, Intel Xeon)."]}